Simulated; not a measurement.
{"formula": "Ta2Ru3Zn", "space_group": "P4/mmm", "property": "electric field gradients and quadrupole couplings", "method": {"name": "r²SCAN", "program": "dft", "known_error": "In our tests on 74 crystals, 83 quadrupole couplings of various elements lay typically 10% from the measured ones, and within 25% four times in five, though small ones can be far off."}, "notes": ["The gradients are for atoms at rest. Vzz is the tensor's principal value of largest size. A coupling is the size of eQVzz/h, for the isotope's tabulated quadrupole moment Q (Stone, IAEA, INDC(NDS)-0833, 2021). A site's number counts its element's sites in the structure's order.", "Spin–orbit coupling is left out, which can move the gradients at and beside Ta. In our tests it moved some heavy elements' by next to nothing, and Bi's in Bi₂Se₃ by over half."], "caution": "Some of these results are doubtful; see the notes after them.", "values": {"sites": {"Ta": {"Vzz_1e21_V_per_m2": 9.31, "asymmetry": 0.0, "isotope": "181Ta", "quadrupole_coupling_size_MHz": 713, "highest_NQR_line_MHz": 153}, "Ru1": {"Vzz_1e21_V_per_m2": -4.16, "asymmetry": 0.0, "isotope": "101Ru", "quadrupole_coupling_size_MHz": 46.3, "highest_NQR_line_MHz": 13.9}, "Ru2": {"Vzz_1e21_V_per_m2": -5.9, "asymmetry": 0.0, "isotope": "101Ru", "quadrupole_coupling_size_MHz": 65.6, "highest_NQR_line_MHz": 19.7}, "Zn": {"Vzz_1e21_V_per_m2": -1.83, "asymmetry": 0.0, "Vzz_axis": "along c (towards a neighbouring Ta)", "isotope": "67Zn", "quadrupole_coupling_size_MHz": 5.4, "highest_NQR_line_MHz": 1.62}}}, "structure": {"cell": {"a": 3.148, "c": 9.09}, "sites": [["Ta", "2g", 0, 0, 0.1808], ["Ru", "1c", 0.5, 0.5, 0], ["Ru", "2h", 0.5, 0.5, 0.3337], ["Zn", "1b", 0, 0, 0.5]], "relaxed_in": "r²SCAN", "starting_structure": "a calculated one from the Alexandria database"}, "ground_state": {"method": "r²SCAN", "program": "dft", "energy_above_hull_meV_per_atom": 0, "magnetic_order": "none"}, "notes_on_the_results": {"notes": ["At Ta, Ru1 and Ru2, a coarser mesh of k-points may change the gradient by up to a quarter, or by 0.04 × 10²¹ V/m² where it is small."]}, "run_times": {"this_property": ["r²SCAN single point with electric field gradients (6 atoms, 4,332 k-points): 11 s on 16 vCPUs (AMD EPYC).", "r²SCAN single point with electric field gradients (6 atoms, 1,960 k-points): 17 s on 4 vCPUs (AMD EPYC).", "Together these used 4.1 vCPU-minutes."]}}